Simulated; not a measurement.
{"formula": "TaRu3", "space_group": "Pm-3m", "property": "surface energy and work function", "of": {"face": "(1 1 0)", "terminations": ["TaRu, with 2 Ru at 1.37 Å beneath it as cut", "2 Ru, with TaRu at 1.37 Å beneath it as cut"]}, "method": {"name": "r²SCAN on a slab", "program": "dft", "known_error": "In our r²SCAN tests, work functions were 0.2 eV too low on average and up to 0.7 (37 faces of 16 crystals), and five elements' mean surface energies within 21% of measurement; compounds' are untested."}, "notes": ["The surface stress is rough: in our test on one face of a metal, it went from 0.8 to 1.9 N/m with the mesh and the thickness.", "The cut breaks 28.3 Ru–Ru (2.74 Å) and 28.3 Ta–Ru (2.74 Å) bonds per nm², for the two new faces together.", "The slab's two sides differ, so its energy and stress are their means, and any pair of numbers is in the order of the terminations.", "The slab is bare and stoichiometric. A learned potential (PET-OMat) chose its cut and starting positions, from which r²SCAN relaxed it, with its middle held. A reconstruction may have been missed, and no other thickness was tried.", "The values leave out spin–orbit coupling."], "structure": {"cell": {"a": 3.872}, "sites": [["Ta", "1a", 0, 0, 0], ["Ru", "3c", 0, 0.5, 0.5]], "relaxed_in": "r²SCAN", "starting_structure": "a calculated one from the Materials Project", "slab": {"atoms": 24, "thickness_A": 16.4, "surface_cell": {"a": 3.87, "b": 5.48, "gamma": 90.0}}}, "values": {"mean_surface_energy_J_per_m2": 2.8, "work_function_eV": [4.27, 4.33], "mean_tensile_surface_stress_averaged_over_directions_N_per_m": 2.2, "outer_atoms_move_out_from_slab_middle_A": [{"Ta": -0.22, "Ru": -0.11}, {"Ru": -0.16}]}, "ground_state": {"method": "r²SCAN", "program": "dft", "energy_above_hull_meV_per_atom": 65, "magnetic_order": "none"}, "notes_on_the_results": {"notes": ["Another cut of this face gives 2.8 J/m²."]}, "run_times": {"this_property": ["The learned potential PET-OMat, first guess at the structure, which DFT may not use (4 atoms): 9 s on 4 vCPUs (Intel Xeon).", "The learned potential PET-OMat, screening and relaxations of candidate slabs, 3 runs (at most 112 atoms): from 29 s (1 face) to 67 s (8 faces) on 16 vCPUs (AMD EPYC), summing to 2.1 min.", "r²SCAN relaxation in a fixed cell, 2 runs (cell with vacuum, 5 steps): 45 s (28 atoms, 49 k-points) and 64 s (24 atoms, 70 k-points) on 4 vCPUs.", "r²SCAN relaxation in a fixed cell, 2 runs (cell with vacuum): 17 s (16 atoms, 100 k-points, 6 steps) and 67 s (48 atoms, 35 k-points, 8 steps) on 16 vCPUs (AMD EPYC).", "r²SCAN single point, 3 runs (cell with vacuum): from 15 s (28 atoms, 100 k-points) to 78 s (48 atoms, 70 k-points) on 16 vCPUs, summing to 2.0 min.", "r²SCAN single point, 5 runs: from 11 s (4 atoms, 3,332 k-points) to 52 s (8 atoms, 1,680 k-points) on 4 vCPUs, summing to 2.6 min.", "Together these used 1.8 vCPU-hours.", "These runs were for 4 cuts of its faces together."]}}